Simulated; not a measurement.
{"formula": "NbMoRh6", "space_group": "P4/mmm", "property": "optical response and colour of a metal", "method": {"name": "r²SCAN", "program": "dft", "known_error": "In our tests on 21 metals, its reflectance near 633 nm missed the measured one by 4 percentage points in the median, but by 19 to 28 in copper, TiN and AuAl₂, and in an earlier test by 38 in VN."}, "notes": ["The spectrum is that of independent particles, without local fields or spin–orbit coupling. The free electrons' damping isn't calculated, but taken as 0.1 eV. The transitions between bands are smeared by 0.1 eV, and their lifetimes, which would smooth peaks and dips, are left out.", "A reflectance is a flat surface's at normal incidence, and the colour is that of its mirror reflection in daylight. They and ε are means over polarisations. The film is free-standing and has that mean ε, and the sunlight is AM1.5G. The sphere is far smaller than the wavelength, and a value for a range is a mean over photon energy.", "The lowest plasmon is taken as the first energy at which ε₁ rises through zero with an ε₂ under 2, or under 5 if that zero is sharp. The strongest peak of energy loss can lie far higher. Over 8 eV ε₁ often grazes zero, so the plasmon can be many eV wide, and another zero could have counted. Its energy hasn't been tested against measurement."], "structure": {"cell": {"a": 5.444, "c": 3.846}, "sites": [["Nb", "1a", 0, 0, 0], ["Mo", "1c", 0.5, 0.5, 0], ["Rh", "2f", 0, 0.5, 0], ["Rh", "4k", 0.2539, 0.2539, 0.5]], "relaxed_in": "r²SCAN", "starting_structure": "a calculated one from the Alexandria database"}, "values": {"unscreened_plasma_energy_of_free_electrons_eV": 5.47, "polarisation_of_plasmon_and_onset": "none, as they are those of the mean ε", "lowest_plasmon_eV": 9.66, "interband_onset_eV": null, "reflectance_percent": {"450 nm": 70, "550 nm": 71, "633 nm": 68, "650 nm": 67}, "permittivity_at_633_nm": {"ε1": 2.8, "ε2": 55}, "interband_ε2": {"0.5 eV": 22, "0.75 eV": 51, "1 eV": 68, "1.25 eV": 64, "1.5 eV": 62, "2 eV": 55, "3 eV": 30, "5 eV": 7.0}, "colour_CIELAB": {"L*": 87, "a*": -1, "b*": 0, "C*": 1}, "sunlight_absorbed_by_an_opaque_piece_percent": 31, "daylight_through_a_10_nm_film_percent": 6, "width_of_hyperbolic_range_eV": 0.0, "absorption_of_a_small_sphere_in_water_um2_per_um3": {"400 to 700 nm": 6.0, "700 to 1350 nm": 2.2}, "mean_interband_ε2_from_800_to_2500_nm": 57}, "ground_state": {"method": "r²SCAN", "program": "dft", "energy_above_hull_meV_per_atom": 30, "magnetic_order": "none"}, "notes_on_the_results": {"notes": ["The mean ε₁ first rises through zero at 0.60 eV, but with an ε₂ of 44 that is too damped to count as a plasmon. The lowest zero that is sharp, or has little loss, is the plasmon at 9.66 eV.", "Up to 8 eV, the mean ε₂ of the transitions between bands has a local peak of 69 at 1.1 eV. It is already over 1 at 0.3 eV, the lowest energy that is looked at, so no onset is given. A clear window, in which it stays under 1 just above the plasmon, is looked for only where the plasmon lies under 5 eV.", "The absorption of a small sphere of it in water has no strong, clear peak between 0.5 and 5 eV, but rises to 34 μm² per μm³ by 5 eV. The sphere's plasmon needs ε₁ near −3.5 and a small ε₂.", "From 1.99 eV to 2.09 eV, ε₁ is negative for one polarisation and positive for another. But to count as hyperbolic it has to be larger in size than ε₂ in both, and no such range is 0.05 eV wide. Within that stretch it comes nearest at 2.05 eV, where ε is −2.4 + 54i across c and 3.1 + 58i along c."]}, "run_times": {"this_property": ["r²SCAN single point with independent-particle optics (8 atoms, 504 k-points, 252-point k-mesh for the optics, 143 bands, k·p interpolation between the k-points): 96 s on 4 vCPUs (Intel Xeon)."]}}